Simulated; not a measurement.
{"formula": "GaRhF6", "space_group": "C2/m", "property": "band gap", "method": {"name": "HSE06, without phonons or spin–orbit coupling, but for the values that name the coupling", "program": "dft", "known_error": "In our tests on 13 compounds of Ru, Rh or Os without moments, to which it gave under 2.3 eV, HSE06's gap was always wider than the measured one, by 0.35 eV on average."}, "notes": ["If this gap lies between the filled and the empty d levels of Rh, excitations within that shell can absorb light far below it.", "HSE06's band edges were sought on its k-mesh, at points where the ground state's bands lie at or near their edges, and where its own levels pointed to a narrower gap. So a place that symmetry doesn't fix is usually taken from those bands, and is only rough.", "Coordinates of k are in the reciprocal axes of the conventional cell."], "values": {"band_gap_eV": 4.12, "gap_type": "indirect", "valence_top_at": "Γ", "conduction_bottom_at": "near k = (0.47, 0.01, −0.46)", "least_direct_gap_eV": 4.2, "least_direct_gap_at": "near k = (0.46, 0.07, −0.48)", "band_gap_with_spin_orbit_eV": 4.1}, "structure": {"cell": {"a": 4.878, "b": 8.203, "c": 4.873, "beta": 104.24}, "sites": [["Ga", "2a", 0, 0, 0], ["Rh", "2d", 0, 0.5, 0.5], ["F", "4i", 0.2472, 0, 0.7594], ["F", "8j", 0.2392, 0.1514, 0.2431]], "relaxed_in": "r²SCAN+rVV10", "starting_structure": "a calculated one from the Alexandria database"}, "ground_state": {"method": "r²SCAN+rVV10", "program": "dft", "energy_above_hull_meV_per_atom": 87, "band_gap_eV": 2.23, "magnetic_order": "none"}, "notes_on_the_results": {"notes": ["The gap with spin–orbit coupling is HSE06's, less the 0.02 eV that the coupling takes from the gap in r²SCAN on this structure."]}, "run_times": {"this_property": ["HSE06 single point with band energies (8 atoms, 5×5×5 k-mesh, bands at 12 k-points): 12 s on 16 vCPUs (AMD EPYC).", "r²SCAN single point, 2 runs (8 atoms): 6 s (96 k-points) and 14 s (432 k-points) on 4 vCPUs (AMD EPYC).", "r²SCAN single point with band energies, 3 runs (8 atoms, 96 k-points): from 6 s (bands at 15 k-points) to 13 s (bands at 194 k-points) on 4 vCPUs (AMD EPYC), summing to 27 s.", "r²SCAN+SOC single point with band energies (8 atoms, 96 k-points, with a search for the band edges over many further k-points): 18 s on 16 vCPUs (AMD EPYC).", "Together these used 11 vCPU-minutes.", "Of these, the runs added for a study of the band edges with spin–orbit coupling (methods run: r²SCAN, r²SCAN+SOC) used 7.9 vCPU-minutes.", "A calculation may also rest on runs that weren't added for it."]}}